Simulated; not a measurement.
{"formula": "Pd4Pt3In", "space_group": "C2/m", "property": "electric field gradients and quadrupole couplings", "method": {"name": "r²SCAN", "program": "our DFT code", "known_error": "These runs use's own PAW data, which differ from the ground state's."}, "notes": ["The gradients are for atoms at rest. Vzz is the tensor's principal value of largest size. A coupling is the size of eQVzz/h, for the isotope's tabulated quadrupole moment Q (Stone, IAEA, INDC(NDS)-0833, 2021). A site's number counts its element's sites in the structure's order.", "Spin–orbit coupling is left out, which can move the gradients at and beside Pt and In. In our tests it moved some heavy elements' by next to nothing, and Bi's in Bi₂Se₃ by over half."], "caution": "Some of these results are doubtful; see the notes after them.", "values": {"sites": {"Pd1": {"Vzz_1e21_V_per_m2": 2.26, "asymmetry": 0.29, "isotope": "105Pd", "quadrupole_coupling_size_MHz": 36.1, "highest_NQR_line_MHz": 10.7}, "Pd2": {"Vzz_1e21_V_per_m2": 2.6, "asymmetry": 0.04, "isotope": "105Pd", "quadrupole_coupling_size_MHz": 41.5, "highest_NQR_line_MHz": 12.5}, "Pt1": {"Vzz_1e21_V_per_m2": -6.28, "asymmetry": 0.99}, "Pt2": {"Vzz_1e21_V_per_m2": -3.0, "asymmetry": 0.25, "Vzz_axis": "at 36° to its shortest bond (to Pd)"}, "In": {"Vzz_1e21_V_per_m2": 1.64, "asymmetry": 0.14, "isotope": "115In", "quadrupole_coupling_size_MHz": 30.6, "highest_NQR_line_MHz": 5.1}}}, "structure": {"cell": {"a": 8.751, "b": 3.994, "c": 8.023, "beta": 117.48}, "sites": [["Pd", "4i", 0.2489, 0, 0.8756], ["Pd", "4i", 0.2494, 0, 0.3718], ["Pt", "2a", 0, 0, 0], ["Pt", "4i", 0.4993, 0, 0.7543], ["In", "2c", 0, 0, 0.5]], "relaxed_in": "r²SCAN", "starting_structure": "a calculated one from the Alexandria database"}, "ground_state": {"method": "r²SCAN", "program": "our DFT code", "energy_above_hull_meV_per_atom": 30, "magnetic_order": "none"}, "notes_on_the_results": {"notes": ["By Löwdin's projections in our DFT code, Pt1's d orbitals hold 8.99 electrons, and dxy + dx²−y² − (dxz + dyz)/2 − dz² is −0.04, with z along the axis of Vzz; Pt2's d orbitals hold 9.06 electrons, and dxy + dx²−y² − (dxz + dyz)/2 − dz² is −0.03, with z along the axis of Vzz. These counts move charge from anions to cations, so they compare only between sites with like neighbours, and to about 0.03 electron. A positive imbalance makes Vzz more positive, but uneven p orbitals, which aren't counted, often outweigh it.", "The gradient at Pd1, Pd2, Pt1 and Pt2 is what is left of large parts that cancel. In our repeats of gradients over 0.3 × 10²¹ V/m² that passed our other checks, our DFT code's and VASP's sizes differed by over a quarter at 3 of 36 sites of Pd.", "At Pd1, Pd2 and In, a coarser mesh of k-points may change the gradient by up to a quarter, or by 0.04 × 10²¹ V/m² where it is small.", "We haven't compared a gradient at Pt1 and Pt2 with measurement, so the known error doesn't cover it.", "Where the asymmetry is near 1, Vzz's sign and axis say little."]}, "run_times": {"this_property": ["Our DFT code, r²SCAN single point with electric field gradients (8 atoms, 3,630 k-points): 98 s on 16 vCPUs (Intel Xeon).", "Our DFT code, r²SCAN single point with electric field gradients on a coarser k-mesh as a check (8 atoms, 1,728 k-points): 2.9 min on 4 vCPUs (Intel Xeon).", "Our DFT code, r²SCAN single point (8 atoms, 810 k-points): 19 s on 16 vCPUs (AMD EPYC).", "Together these used 43 vCPU-minutes."]}}